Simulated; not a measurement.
{"formula": "CaSi23", "space_group": "Pm-3n", "property": "Bader charges", "method": {"name": "r²SCAN, with Bader's analysis of the density", "program": "our DFT code", "known_error": "In our tests on over 100 crystals, our DFT code's and VASP's mean charges of an element differed by 0.01 e in the median, and by about 0.3 e at most, in perchlorates, where our DFT code's match a calculation with all the electrons."}, "notes": ["Sites are numbered by element in the order of the structure's list, and are given only where an element's atoms differ by 0.05 e or more.", "A Bader charge is not an oxidation state: in a salt it's usually smaller, and in an alloy it also counts how the atoms share the space.", "Our own script averages the atoms' charges, and gives any maximum of the density on a bond between two like atoms of a non-metal or metalloid to those atoms.", "Electrons between the atoms, as in an electride, count as an atom's unless the density has a maximum there."], "values": {"mean_charges_e": {"Ca": 1.43, "Si": -0.06}, "charges_of_unlike_sites_e": {"Si1": 0.07, "Si2": -0.12, "Si3": -0.06}, "mean_basin_volumes_Å3": {"Ca": 13.9, "Si": 21.7}}, "structure": {"cell": {"a": 10.188}, "sites": [["Ca", "2a", 0, 0, 0], ["Si", "6c", 0.25, 0, 0.5], ["Si", "16i", 0.1836, 0.1836, 0.1836], ["Si", "24k", 0, 0.3087, 0.1165]], "relaxed_in": "r²SCAN", "starting_structure": "a calculated one from the Alexandria database"}, "ground_state": {"method": "r²SCAN", "program": "our DFT code", "energy_above_hull_meV_per_atom": 115, "magnetic_order": "none"}, "notes_on_the_results": {"notes": ["The basins leave out 3% of the cell, where the density is under 0.001 electrons per bohr³.", "The remaining notes are on the crystal's structure and ground state.", "The ground state's Fermi level lies about 0.3 eV above a gap of about 1.3 eV, with 4 electrons between them for every 48 atoms."]}, "run_times": {"this_property": ["Our DFT code, r²SCAN single point with Bader charges (48 atoms, 5×5×5 k-mesh): 21 s on 16 vCPUs (Intel Xeon)."]}}